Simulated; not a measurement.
{"formula": "CsRb2KV2O7", "space_group": "C2/m", "property": "effective masses", "method": {"name": "r²SCAN without spin–orbit coupling or phonons, as the bare bands' conductivity masses, averaged over each edge's carriers at 300 K", "program": "The DFT code and BoltzTraP2 26.3.1"}, "notes": ["A carrier's mass is the harmonic mean over directions.", "The distance to the next band is the least at one k-point, among the states within 0.1 eV of the edge.", "A density-of-states mass gives the effective density of states at 300 K, and can lie under the conductivity mass where a band isn't parabolic.", "Coordinates of k are in the reciprocal axes of the conventional cell.", "The remaining notes are on the crystal's structure and ground state.", "In a chromate or an alkali metal's vanadate, the gap in r²SCAN can be too wide, as four were by 15 to 23% in our tests."], "caution": "Some of these results are doubtful; see the notes after them.", "structure": {"cell": {"a": 10.515, "b": 6.534, "c": 7.603, "beta": 102.73}, "sites": [["Cs", "2a", 0, 0, 0], ["Rb", "4i", 0.3284, 0, 0.7963], ["K", "2c", 0, 0, 0.5], ["V", "4i", 0.3599, 0, 0.3124], ["O", "2d", 0, 0.5, 0.5], ["O", "4i", 0.218, 0, 0.3803], ["O", "8j", 0.1275, 0.2892, 0.8101]], "relaxed_in": "r²SCAN", "starting_structure": "a calculated one from the Open Quantum Materials Database"}, "values": {"electron_mass_mₑ": 4.8, "electron_masses_by_direction_mₑ": {"along b": 3.8, "at 3° from a": 4.4, "at 3° from the normal to the ab plane": 7.1}, "electron_density_of_states_mass_mₑ": 4.3, "effective_density_of_conduction_states_at_300_K_per_cm3": 2.3e+20, "conduction_bottom_at": "zone-boundary point k = (1, 0, 0)", "distance_to_the_next_conduction_band_eV": 0.0, "hole_mass_mₑ": 8.5, "hole_masses_by_direction_mₑ": {"at 3° from a": 5.7, "along b": 7.2, "at 3° from the normal to the ab plane": 28}, "hole_density_of_states_mass_mₑ": 6.1, "effective_density_of_valence_states_at_300_K_per_cm3": 3.8e+20, "valence_top_at": "Γ", "distance_to_the_next_valence_band_eV": 0.06}, "ground_state": {"method": "r²SCAN", "program": "dft", "energy_above_hull_meV_per_atom": 26, "magnetic_order": "none"}, "notes_on_the_results": {"on_the_method": {"known_error": "We have no test on bands as narrow as its electrons' and holes', whose masses depend strongly on the functional, and whose real carriers often hop as small polarons."}}, "run_times": {"this_property": ["r²SCAN single point with band energies (13 atoms, 36 k-points, bands at 57 k-points): 22 s on 4 vCPUs (Intel Xeon).", "r²SCAN single point with band energies, 3 runs (13 atoms, 36 k-points): from 10 s to 30 s (both of those: bands at 320 k-points) on 16 vCPUs, summing to 53 s.", "BoltzTraP2, band interpolation and Boltzmann transport (13 atoms, 6 bands, 313 irreducible k-points): 4 s on 4 vCPUs (AMD EPYC).", "Together these used 16 vCPU-minutes."]}}